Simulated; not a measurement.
{"material": "amorphous SiO₂/largely crystalline HfO₂ with an oxide layer of 75% Mg and 25% Y", "family": "dipole layers between amorphous silica and largely crystalline hafnia", "design": {"dopant": "Mg", "codopant": "Y", "share": 25}, "added_cations_1e14_per_cm2": {"Mg": 5.44, "Y": 1.81}, "method": "Learned potentials made this structure. NEP89 quenched the two films, and PET-MAD relaxed them, and then, with every mass set to 25 u, melted the middle of the stack at 5000 K, held it at 3200 K for 4.5 ps, cooled it to 1400 K in 9 ps and then to 100 K, and relaxed it. r²SCAN at 500 eV (PAW, Γ point, dipole correction) then relaxed it for up to 12 steps, towards 0.12 eV/Å. Atoms tagged 0 stayed where the potentials put them, and those tagged 2 moved as one body. The undoped stacks' and crystalline oxides' values were calculated beforehand in the DFT code, with the same PAW files. A threshold shift is the vacuum step of a blank, which is the same stack with a layer of HfO₂, less this stack's.", "check_against_measurements": "This method missed its check: for six elements, differences between mean shifts were 0.32 V off, where 0.25 was allowed and predicting no change gives 0.44. That supports a large change's direction, and not its size. The other quantities are unchecked. Measured with Y alone, in other stacks: −0.14 V for 0.1 nm of its oxide, and −0.22 V for 0.7 nm (Zheng et al., IEEE Transactions on Electron Devices, 2022).", "limits": "There is no silicon channel, gate metal or fixed charge, and the layer was put at the interface by hand. The potentials have no explicit long-range electrostatics. PET-MAD's energies favour large dipoles more than r²SCAN's do, so it probably exaggerates differences between layers. The slab's free faces can set its gap. The melt's height is fixed by an assumed volume for each oxide, which the added thickness mostly repeats.", "note": "This is one small glass. Its step scatters from glass to glass by 0.6 to 1.2 V, depending on the layer, so only the mean of many is a prediction. A state's shares are as the DFT code divides it among the atoms, and another division would give other shares.", "zero_of_the_shifts": "The blank only adds HfO₂ to HfO₂, which should shift nothing, yet its vacuum step lies 0.26 ± 0.05 V from that of the stack with no layer, for an unknown cause. So the zero of these shifts is unsure by about that much, and those from the blank were mostly more negative than the measured ones.", "threshold_shift_of_all_cells_V": {"mean": -0.3, "standard_error": 0.068, "cells": 128, "mean_from_the_stack_with_no_layer": -0.035}, "r2SCAN": {"vacuum_step_hafnia_less_silica_eV": -1.669, "slab_gap_eV": 4.343, "highest_filled_state_shares": {"Si": 0.04, "O": 0.95, "Hf": 0.0, "Mg": 0.02, "Y": 0.0}, "lowest_empty_state_shares": {"Si": 0.0, "O": 0.39, "Hf": 0.61, "Mg": 0.0, "Y": 0.0}, "threshold_shift_V": 0.064, "largest_force_left_eV_per_angstrom": 0.095, "dopants": {"Mg": {"effective_coordination_number": 4.31, "oxygen_bond_angstrom": 2.004, "share_of_its_oxygens_on_Si": 0.65, "share_of_its_oxygens_on_Hf": 0.4}, "Y": {"effective_coordination_number": 4.8, "oxygen_bond_angstrom": 2.23, "share_of_its_oxygens_on_Si": 0.6, "share_of_its_oxygens_on_Hf": 0.5}}, "Si_O_Si_bridges": 41, "oxygens_on_one_Si": 14, "O_O_bonds": 0}, "structure_from_the_learned_potentials": {"cell_angstrom": [10.5, 10.5, 28.0], "elements": "Si Si O O Si O O Si O Si Si Si O O O O Si Si O O O O Si O O O O O Si O Si O O O O O Si O Si O Si O O O O O O O O O Si O Si Si Si Si O Si O O O O O Si Si O O O O O O Si O Hf O Hf O O O O O O O O O Hf O Hf Hf O O O O O O Hf Hf O Hf Hf O O O O O O Hf Hf O Hf Hf Hf O O Hf O Hf O O Hf O Hf O O Hf Hf O Hf O O O O O O Hf O O O O Hf O Hf O O Mg Mg O O Y O O O Y O O Mg Mg Mg O Mg O", "tags": "01100001000110100010110101011010010101101011100000010111000111101101010122212111112121121221121211112112222111212221222222221211222111221122111111111111111111111", "positions_angstrom": [[4.136, 7.156, 6.248], [9.239, 7.41, 13.756], [8.156, 2.72, 11.285], [8.192, 3.64, 8.566], [0.783, 10.255, 5.9], [3.46, 0.611, 8.932], [5.888, 6.121, 8.466], [4.567, 7.702, 12.013], [10.328, 5.417, 7.844], [1.398, 2.364, 6.393], [1.23, 7.497, 5.819], [4.935, 4.919, 12.547], [9.808, 7.241, 12.205], [1.045, 3.868, 5.969], [2.806, 2.748, 10.155], [9.166, 0.664, 8.765], [3.33, 0.616, 7.324], [4.938, 7.411, 8.863], [5.304, 8.917, 12.898], [4.761, 0.127, 6.785], [3.462, 10.097, 14.324], [9.867, 3.654, 13.035], [5.347, 4.935, 7.444], [2.983, 0.469, 11.641], [4.253, 4.158, 8.353], [8.38, 8.785, 13.889], [7.31, 9.97, 7.001], [0.887, 6.322, 10.087], [9.864, 6.542, 10.757], [4.71, 5.647, 6.128], [8.843, 3.679, 10.052], [0.608, 2.029, 7.774], [0.932, 1.259, 5.264], [1.074, 0.668, 9.962], [3.703, 7.352, 7.806], [4.243, 4.709, 11.099], [5.804, 9.42, 7.069], [5.487, 2.62, 10.046], [0.785, 3.906, 13.845], [8.168, 1.87, 6.619], [10.498, 1.516, 9.155], [9.794, 10.191, 6.496], [10.111, 0.999, 12.547], [5.423, 1.148, 13.047], [3.05, 7.407, 12.543], [0.265, 6.257, 5.375], [1.03, 7.616, 7.448], [5.348, 8.243, 6.001], [2.071, 10.156, 6.918], [5.714, 8.797, 8.573], [7.937, 3.423, 6.992], [10.237, 2.879, 9.998], [8.584, 0.428, 7.243], [2.637, 1.112, 10.234], [4.214, 3.534, 9.88], [2.532, 6.298, 13.611], [6.418, 3.913, 6.816], [10.377, 4.962, 6.282], [2.784, 7.264, 5.391], [4.53, 7.641, 10.421], [10.329, 7.179, 14.936], [8.989, 5.159, 10.686], [1.903, 2.814, 13.643], [0.256, 6.779, 8.613], [4.978, 10.341, 13.824], [5.932, 3.777, 12.989], [2.973, 2.084, 6.695], [9.449, 7.439, 9.405], [0.846, 8.879, 5.048], [1.262, 5.393, 13.282], [8.918, 4.305, 6.037], [9.12, 2.266, 12.612], [3.537, 0.212, 22.888], [10.157, 7.21, 21.424], [6.023, 1.961, 21.124], [8.68, 5.611, 18.808], [6.021, 5.46, 21.131], [4.635, 7.185, 19.245], [7.122, 9.165, 17.618], [7.526, 3.853, 18.859], [7.074, 1.524, 17.924], [2.512, 7.021, 15.077], [0.772, 8.958, 21.132], [10.086, 8.786, 17.297], [0.77, 5.461, 21.137], [0.905, 7.213, 16.717], [2.026, 9.028, 16.826], [2.244, 1.961, 22.516], [5.724, 0.157, 17.335], [8.786, 3.709, 22.893], [8.747, 1.966, 20.928], [5.313, 7.278, 15.573], [9.629, 0.202, 19.161], [3.5, 1.968, 20.932], [7.409, 7.206, 19.171], [10.157, 3.71, 21.421], [3.233, 1.902, 18.756], [2.252, 5.233, 16.922], [0.819, 3.695, 17.422], [8.749, 2.109, 18.835], [6.022, 8.959, 21.129], [0.331, 0.195, 15.181], [10.018, 3.765, 19.22], [3.498, 8.958, 20.935], [3.535, 3.71, 22.89], [8.744, 5.459, 20.936], [2.243, 5.459, 22.521], [3.122, 8.922, 18.799], [4.536, 8.939, 17.348], [8.765, 8.793, 18.823], [2.243, 8.959, 22.519], [0.655, 0.214, 17.136], [8.786, 0.213, 22.883], [8.784, 7.21, 22.894], [7.492, 8.959, 22.517], [10.088, 5.546, 17.276], [10.16, 0.211, 21.416], [6.345, 3.709, 22.942], [3.494, 5.459, 20.934], [7.494, 1.961, 22.513], [3.534, 7.209, 22.889], [4.91, 0.211, 21.418], [6.347, 0.212, 22.942], [1.094, 3.709, 22.948], [3.301, 5.418, 18.782], [7.492, 5.459, 22.519], [7.503, 5.928, 17.068], [5.982, 3.5, 17.651], [1.097, 0.211, 22.942], [1.094, 7.212, 22.952], [6.344, 7.211, 22.945], [9.911, 2.046, 17.239], [4.658, 0.226, 19.201], [2.039, 0.14, 18.885], [4.906, 3.71, 21.417], [8.746, 8.956, 20.934], [4.657, 3.616, 19.296], [2.116, 7.152, 18.592], [0.772, 1.962, 21.129], [4.907, 7.208, 21.418], [4.632, 1.973, 17.198], [6.013, 7.279, 17.637], [9.932, 7.196, 19.36], [2.165, 3.703, 18.992], [6.327, 2.357, 14.383], [6.574, 7.612, 14.094], [0.241, 4.0, 15.372], [4.888, 5.323, 17.42], [1.729, 0.743, 13.391], [5.561, 6.48, 12.526], [1.914, 1.944, 17.129], [3.8, 5.197, 13.78], [8.586, 4.858, 15.501], [6.794, 3.554, 15.818], [5.84, 10.456, 15.244], [9.145, 0.065, 14.156], [6.231, 2.246, 11.674], [3.602, 8.636, 15.623], [8.069, 6.281, 13.987], [3.994, 5.705, 15.746], [8.073, 1.774, 13.751]]}, "structure_after_r2SCAN": {"cell_angstrom": [10.5, 10.5, 28.0], "elements": "Si Si O O Si O O Si O Si Si Si O O O O Si Si O O O O Si O O O O O Si O Si O O O O O Si O Si O Si O O O O O O O O O Si O Si Si Si Si O Si O O O O O Si Si O O O O O O Si O Hf O Hf O O O O O O O O O Hf O Hf Hf O O O O O O Hf Hf O Hf Hf O O O O O O Hf Hf O Hf Hf Hf O O Hf O Hf O O Hf O Hf O O Hf Hf O Hf O O O O O O Hf O O O O Hf O Hf O O Mg Mg O O Y O O O Y O O Mg Mg Mg O Mg O", "tags": "01100001000110100010110101011010010101101011100000010111000111101101010122212111112121121221121211112112222111212221222222221211222111221122111111111111111111111", "positions_angstrom": [[4.136, 7.156, 6.248], [9.146, 7.234, 13.678], [8.095, 2.61, 11.181], [8.192, 3.64, 8.566], [0.783, 10.255, 5.9], [3.46, 0.611, 8.932], [5.888, 6.121, 8.466], [4.498, 7.552, 11.969], [10.328, 5.417, 7.844], [1.398, 2.364, 6.393], [1.23, 7.497, 5.819], [4.895, 4.77, 12.457], [9.796, 7.198, 12.164], [1.045, 3.868, 5.969], [2.763, 2.696, 10.144], [9.166, 0.664, 8.765], [3.33, 0.616, 7.324], [4.938, 7.411, 8.863], [5.236, 8.756, 12.832], [4.761, 0.127, 6.785], [3.379, 9.91, 14.226], [9.767, 3.472, 12.939], [5.347, 4.935, 7.444], [2.969, 0.337, 11.583], [4.253, 4.158, 8.353], [8.28, 8.597, 13.86], [7.31, 9.97, 7.001], [0.882, 6.299, 10.076], [9.852, 6.49, 10.725], [4.71, 5.647, 6.128], [8.836, 3.634, 10.045], [0.608, 2.029, 7.774], [0.932, 1.259, 5.264], [1.056, 0.619, 9.941], [3.703, 7.352, 7.806], [4.218, 4.633, 11.009], [5.804, 9.42, 7.069], [5.431, 2.508, 9.958], [0.725, 3.692, 13.679], [8.168, 1.87, 6.619], [10.502, 1.503, 9.149], [9.794, 10.191, 6.496], [10.011, 0.819, 12.42], [5.331, 0.984, 12.944], [2.981, 7.23, 12.473], [0.265, 6.257, 5.375], [1.03, 7.616, 7.448], [5.348, 8.243, 6.001], [2.071, 10.156, 6.918], [5.714, 8.797, 8.573], [7.937, 3.423, 6.992], [10.242, 2.855, 10.009], [8.584, 0.428, 7.243], [2.615, 1.061, 10.222], [4.18, 3.452, 9.824], [2.45, 6.076, 13.485], [6.418, 3.913, 6.816], [10.377, 4.962, 6.282], [2.784, 7.264, 5.391], [4.474, 7.591, 10.391], [10.216, 6.907, 14.845], [8.978, 5.108, 10.694], [1.818, 2.586, 13.428], [0.256, 6.779, 8.613], [4.889, 10.174, 13.714], [5.886, 3.619, 12.881], [2.973, 2.084, 6.695], [9.428, 7.402, 9.392], [0.846, 8.879, 5.048], [1.188, 5.179, 13.112], [8.918, 4.305, 6.037], [9.031, 2.09, 12.491], [3.457, -0.078, 22.692], [10.077, 6.92, 21.228], [5.943, 1.67, 20.928], [8.608, 5.339, 18.61], [5.94, 5.169, 20.936], [4.558, 6.907, 19.058], [7.044, 8.896, 17.45], [7.465, 3.591, 18.643], [6.99, 1.254, 17.762], [2.403, 6.762, 14.963], [0.691, 8.668, 20.936], [10.001, 8.518, 17.124], [0.689, 5.17, 20.942], [0.812, 6.95, 16.6], [1.943, 8.765, 16.682], [2.164, 1.671, 22.32], [5.649, -0.121, 17.174], [8.705, 3.419, 22.697], [8.666, 1.675, 20.733], [5.212, 7.025, 15.418], [9.562, -0.074, 18.955], [3.419, 1.677, 20.736], [7.324, 6.921, 19.013], [10.076, 3.42, 21.225], [3.151, 1.614, 18.571], [2.232, 4.917, 16.761], [0.758, 3.414, 17.249], [8.679, 1.838, 18.64], [5.941, 8.669, 20.933], [0.243, -0.079, 15.031], [9.948, 3.474, 19.037], [3.417, 8.668, 20.74], [3.455, 3.419, 22.695], [8.663, 5.169, 20.74], [2.163, 5.168, 22.325], [3.044, 8.642, 18.62], [4.456, 8.675, 17.171], [8.678, 8.515, 18.638], [2.162, 8.668, 22.324], [0.561, -0.06, 16.991], [8.705, -0.078, 22.687], [8.704, 6.92, 22.698], [7.412, 8.668, 22.321], [10.043, 5.25, 17.115], [10.08, -0.08, 21.22], [6.264, 3.418, 22.746], [3.414, 5.169, 20.738], [7.414, 1.671, 22.317], [3.454, 6.919, 22.693], [4.829, -0.08, 21.222], [6.266, -0.078, 22.746], [1.014, 3.418, 22.752], [3.252, 5.119, 18.599], [7.412, 5.168, 22.323], [7.495, 5.755, 16.854], [5.909, 3.191, 17.478], [1.016, -0.079, 22.746], [1.014, 6.922, 22.756], [6.264, 6.92, 22.749], [9.824, 1.781, 17.035], [4.58, -0.054, 19.023], [1.959, -0.138, 18.726], [4.826, 3.419, 21.221], [8.666, 8.666, 20.738], [4.586, 3.328, 19.106], [2.054, 6.857, 18.416], [0.692, 1.672, 20.933], [4.826, 6.918, 21.222], [4.546, 1.687, 17.003], [5.949, 7.014, 17.468], [9.862, 6.919, 19.156], [2.093, 3.411, 18.824], [6.233, 2.178, 14.262], [6.511, 7.436, 14.008], [0.22, 3.762, 15.214], [4.864, 5.05, 17.257], [1.628, 0.505, 13.27], [5.498, 6.331, 12.46], [1.839, 1.653, 16.953], [3.72, 4.984, 13.65], [8.546, 4.639, 15.3], [6.744, 3.351, 15.676], [5.785, 10.234, 15.106], [9.038, -0.115, 14.026], [6.171, 2.072, 11.569], [3.5, 8.385, 15.461], [7.985, 6.09, 13.816], [3.923, 5.446, 15.606], [7.968, 1.589, 13.608]]}, "run_times": ["melt and quench of 2 cells with the learned potential PET-MAD, 64 runs (161 atoms): 2,203 to 5,291 s each on 4 vCPUs (AMD EPYC, Intel Xeon).", "r²SCAN relaxation, 128 runs (161 atoms): 107 to 1,640 s each on 16 vCPUs (AMD EPYC, Intel Xeon).", "HSE06 single point, 4 runs (161 atoms): 355 to 599 s each on 16 vCPUs (AMD EPYC)."]}